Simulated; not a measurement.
{"formula": "MnFeSi", "space_group": "P3m1", "property": "optical response and colour of a metal", "method": {"name": "r²SCAN", "program": "dft", "known_error": "In our tests on 21 metals, its reflectance near 633 nm missed the measured one by 4 percentage points in the median, but by 19 to 28 in copper, TiN and AuAl₂, and in an earlier test by 38 in VN."}, "notes": ["The spectrum is that of independent particles, without local fields or spin–orbit coupling. The free electrons' damping isn't calculated, but taken as 0.1 eV. The transitions between bands are smeared by 0.1 eV, and their lifetimes, which would smooth peaks and dips, are left out.", "A reflectance is a flat surface's at normal incidence, and the colour is that of its mirror reflection in daylight. They and ε are means over polarisations. The film is free-standing and has that mean ε, and the sunlight is AM1.5G. The sphere is far smaller than the wavelength, and a value for a range is a mean over photon energy. The dip is the lowest clear local minimum from 390 to 750 nm, and its place is only rough.", "These are the figures of the magnetic order that is given, and can change much with that order. The plasma energy and colour can be far off if the moments are false.", "The lowest plasmon is taken as the first energy at which ε₁ rises through zero with an ε₂ under 2, or under 5 if that zero is sharp. The strongest peak of energy loss can lie far higher. Over 8 eV ε₁ often grazes zero, so the plasmon can be many eV wide, and another zero could have counted. Its energy hasn't been tested against measurement.", "The remaining notes are on the crystal's structure and ground state.", "r²SCAN puts the magnetic metals Cr, Fe and Co too low in energy beside many of their compounds, so one that has been made can seem unstable, most of all where that element is among its competing phases.", "r²SCAN can give a metal moments that are too large, or that the real one lacks, and can choose the wrong order."], "caution": "The crystal's structure or ground state is in some doubt; see the notes after the results.", "values": {"unscreened_plasma_energy_of_free_electrons_eV": 1.25, "least_unscreened_plasma_energy_over_polarisations_eV": 1.16, "polarisation_of_plasmon_and_onset": "along c", "lowest_plasmon_eV": 22.72, "interband_onset_eV": null, "reflectance_percent": {"450 nm": 52, "550 nm": 53, "633 nm": 50, "650 nm": 50}, "permittivity_at_633_nm": {"ε1": 14, "ε2": 22}, "dip_in_reflectance": {"wavelength_nm": 650, "reflectance_percent": 50}, "interband_ε2": {"0.5 eV": 27, "0.75 eV": 25, "1 eV": 29, "1.25 eV": 28, "1.5 eV": 27, "2 eV": 22, "3 eV": 21, "5 eV": 8.1}, "colour_CIELAB": {"L*": 78, "a*": -1, "b*": 0, "C*": 1}, "sunlight_absorbed_by_an_opaque_piece_percent": 47, "daylight_through_a_10_nm_film_percent": 17, "width_of_hyperbolic_range_eV": 0.0, "absorption_of_a_small_sphere_in_water_um2_per_um3": {"400 to 700 nm": 8.9, "700 to 1350 nm": 3.2}, "mean_interband_ε2_from_800_to_2500_nm": 27}, "structure": {"cell": {"a": 3.913, "c": 4.825}, "sites": [["Mn", "1a", 0, 0, 0], ["Mn", "1b", "1/3", "2/3", 0.166], ["Fe", "1a", 0, 0, 0.4995], ["Fe", "1c", "2/3", "1/3", 0.823], ["Si", "1b", "1/3", "2/3", 0.6713], ["Si", "1c", "2/3", "1/3", 0.3283]], "relaxed_in": "r²SCAN", "starting_structure": "a calculated one from the Alexandria database"}, "ground_state": {"method": "r²SCAN", "program": "dft", "energy_above_hull_meV_per_atom": 133, "magnetic_order": "ferrimagnetic", "kind_of_order_is_decided_in_this_method": false}, "notes_on_the_results": {"notes": ["The free electrons' plasma energy is 1.25 eV (1.2 across c and 1.4 along c). The plasmon is given for light polarised along c, where the crystal conducts best. That polarisation's ε₁ first rises through zero at 0.14 eV, but with an ε₂ of 57 that is too damped to count as a plasmon. The lowest zero that is sharp, or has little loss, is the plasmon at 22.72 eV.", "Up to 8 eV, the mean ε₂ of the transitions between bands has a local peak of 31 at 0.9 eV. For light polarised along c, the ε₂ of the transitions between bands is already over 1 at 0.3 eV, the lowest energy that is looked at, so no onset is given. A clear window, in which it stays under 1 just above the plasmon, is looked for only where the plasmon lies under 5 eV.", "The absorption of a small sphere of it in water has no strong, clear peak between 0.5 and 5 eV, but rises to 52 μm² per μm³ by 5 eV. The sphere's plasmon needs ε₁ near −3.5 and a small ε₂.", "From 3.25 eV to 3.63 eV, ε₁ is negative for one polarisation and positive for another, and that is the widest of several such stretches. But to count as hyperbolic it has to be larger in size than ε₂ in both, and no such range is 0.05 eV wide. Within that stretch it comes nearest at 3.36 eV, where ε is −1.6 + 20i across c and 1.6 + 21i along c.", "The remaining notes are on the crystal's structure and ground state.", "The crystal lies 133 meV per atom above another structure of this formula, one built by analogy with a form of MnNiSi, in space group Pnma.", "The magnetic order is undecided, since the lowest states are too close to rank with confidence."]}, "run_times": {"this_property": ["r²SCAN single point with independent-particle optics (6 atoms, 1,920 k-points, 42 empty bands, spin-polarised): 51 min on 4 vCPUs (AMD EPYC)."]}}